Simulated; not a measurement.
{"formula": "Y3BiO7", "space_group": "P-1", "property": "point defect", "of": {"defect": "W on Bi's site", "site": ["Bi", "1a", 0, 0, 0]}, "method": {"name": "DD-RSH-CAM supercell at one k-point, with the atoms held where r²SCAN left them after a search in PBEsol, and corrected for its size", "program": "VASP 6.6.1, with our DFT code for the band gap and the permittivities, and pydefect 0.10.1 for the correction", "known_error": "Seventeen donors' levels were 0.19 eV from measured ones on average, but the six deeper than 0.1 eV were 0.4 off and the worst 1.7."}, "notes": ["Charges from +1 to −1 were calculated, in a supercell of 66 atoms whose images lie 9.9 Å apart. There, at one mean-value k-point, away from Γ, VASP relaxed twelve defect structures with PBEsol, and then, with r²SCAN, the best at each charge that the defect held. A relaxation stops, often at its first step in the second functional, once it is predicted to gain under 4 meV more in the first or 8 meV in the second, and that gain is counted. One that runs out of steps may have up to 50 meV left. The size correction (after Kumagai and Oba) uses a static permittivity of 15 to 21 by axis. Of two sites it is on the one that is lowest at a charge of +1, by 0.40 eV in PBEsol. Its other charges were started only there, and on another site its levels may differ.", "Where W has a partly filled d or f shell, its levels are less sure, since its structures and spins come from semilocal functionals, and a hybrid too can misplace such a shell.", "Each charge's spin was chosen at a k-point that splits degenerate levels, and in PBEsol unless another came close there, so a higher one may be the true one. Only the nearest neighbours are listed, so longer bonds may be left out.", "In our tests on nine oxides of Zn, Cd or main-group metals, DD-RSH-CAM's gap was always wider than the measured one, by 0.7 eV on average. So this gap may be too wide, and levels may lie nearer one edge or both than is given.", "Spin–orbit coupling is left out, though it is strong in the 5d shell of W, so any level or spin that involves that shell is less sure.", "The remaining notes are on the crystal's structure and ground state.", "The gap in r²SCAN is typically 20 to 30% too narrow, by our tests."], "caution": "Some of these results are doubtful; see the notes after them.", "structure": {"cell": {"a": 6.497, "b": 6.488, "c": 7.643, "alpha": 73.1, "beta": 89.69, "gamma": 81.3}, "sites": [["Y", "2i", 0.2651, 0.4768, 0.3869], ["Y", "2i", 0.271, 0.4629, 0.8827], ["Y", "2i", 0.462, 0.9944, 0.2516], ["Bi", "1a", 0, 0, 0], ["Bi", "1b", 0, 0, 0.5], ["O", "2i", 0.0672, 0.6517, 0.6206], ["O", "2i", 0.0741, 0.6708, 0.0366], ["O", "2i", 0.1209, 0.9013, 0.2754], ["O", "2i", 0.2964, 0.0712, 0.5145], ["O", "2i", 0.2996, 0.0759, 0.9517], ["O", "2i", 0.4436, 0.3515, 0.1671], ["O", "2i", 0.4545, 0.3624, 0.6555]], "relaxed_in": "r²SCAN", "starting_structure": "a guess, made by putting other elements into another crystal's structure, and relaxing or resizing it with learned potentials"}, "values": {"host_band_gap_eV": 4.2, "stable_charges": null, "transition_levels": [{"charges": "+1/-1", "above_valence_band_eV": null, "below_conduction_band_eV": null}]}, "ground_state": {"method": "r²SCAN", "program": "our DFT code", "energy_above_hull_meV_per_atom": 0, "magnetic_order": "none"}, "notes_on_the_results": {"notes": ["VASP then ran DD-RSH-CAM on two of the defect's structures and on the perfect cell, with the atoms held. Those are the states that were stable in r²SCAN or might become so, with any other spin that lay lowest in PBEsol but that neither of the two could hold, and the hybrid hasn't tested any other charge. The valence-band top is the perfect cell's highest level, moved by r²SCAN's step from its k-point to the true top, and the gap of 4.2 eV is DD-RSH-CAM's by our DFT code. These values leave out spin–orbit coupling, which widens the ground state's gap by 0.04 eV. DD-RSH-CAM's share of exact exchange falls from 100% at short range to 22% at long range, which is the inverse of the crystal's electronic permittivity, and is half way between at 0.3 Å.", "The study in r²SCAN has these doubts. At a charge of −1, but for the move of the conduction-band bottom to HSE06's, electrons are bound hardly more deeply than in the perfect crystal, if at all, and may lie on the host. So that charge isn't counted. Whether a charge more negative than 0 is stable isn't known, since that turns on an energy that this method can't give. The hybrid ran only on its structures, so a level beside a charge of −1 isn't settled here either.", "As the Fermi level rises through the gap, the defect's charge seems to go from +1 to −1. (+1/−1) isn't settled: at a charge of 0, the search for a trapped electron found only one that has at most a quarter of its orbital on any one atom, and whose depth this method can't give. Such a carrier can still be a small polaron that one atom shares with its neighbours. By r²SCAN or r²SCAN+rVV10, with the self-interaction taken out, most that we examined had over two thirds of their orbital on seven atoms. Whatever that state's energy, the charges +1 and −1 cross 2.80 eV above the valence-band top and 1.40 eV below the conduction-band bottom, so the donor level is at least that deep. The charge of −1 may not be stable at all, since the state at a charge of 0 may lie lower.", "Counting from the valence-band top, the study from r²SCAN's energies, in HSE06's gap of 3.0 eV, has (+1/−1) unsettled at 2.15 eV. Not all of that study's levels are settled.", "At a charge of +1, it has 6 O at 1.86 to 1.99 Å, where Bi had 6 O at 2.05 to 2.13 Å. At a charge of −1, it has 6 O at 1.85 to 2.06 Å, where Bi had 6 O at 2.05 to 2.13 Å, and one O atom has moved 0.9 Å off its site.", "At a charge of −1, DD-RSH-CAM leaves a force of 0.7 eV/Å, net of any in the perfect cell, on an atom, so that state might gain up to some tenths of an eV by relaxing.", "The remaining notes are on the crystal's structure and ground state.", "Learned potentials relaxed some other structures of this formula and put them higher, and DFT didn't calculate them, so one may still be lower."]}, "run_times": {"this_property": ["Our DFT code, r²SCAN DFPT permittivity and Born charges with their ground state (22 atoms, 60 k-points, further k-points of its own for the field's response): 56 s on 16 vCPUs (AMD EPYC).", "Our DFT code, RPA@r²SCAN dielectric matrix at one q-point with its ground state (22 atoms, 2 k-points, 1,270 empty bands, 150 eV screening cutoff): 38 s on 16 vCPUs (AMD EPYC).", "Our DFT code, DD-RSH-CAM single point (22 atoms, 36 k-points): 3.6 min on 16 vCPUs (AMD EPYC).", "Our DFT code, DD-RSH-CAM's screened stand-in single point with band energies (22 atoms, 36 k-points, bands at 1 k-point): 4.1 min on 16 vCPUs (AMD EPYC).", "Our DFT code, r²SCAN single point (22 atoms, 36 k-points): 11 s on 4 vCPUs (AMD EPYC).", "Our DFT code, HSE06 single point with band energies (22 atoms, 36 k-points, bands at 1 k-point): 3.3 min on 16 vCPUs (AMD EPYC).", "Our DFT code, r²SCAN single point with band energies (22 atoms, 75 k-points, bands at 4 k-points): 8 s on 16 vCPUs (AMD EPYC).", "Our DFT code, r²SCAN DFPT Γ-point phonons, permittivity and Born charges with their ground state (22 atoms, 60 k-points, further k-points of its own for the field's response): 93 s on 16 vCPUs (AMD EPYC).", "pydefect, finite-size charge corrections, 17 runs: 2 to 4 s each on 4 vCPUs (AMD EPYC), summing to 44 s.", "Its runs, timed or not, include those on the perfect crystal, and the semilocal search for the defect's structures."]}}